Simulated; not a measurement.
{"formula": "C14H11DyN2O11", "space_group": "P-1", "property": "orbital make-up of the electronic states", "method": {"name": "r²SCAN+rVV10, with Löwdin's projections of the states", "program": "our DFT code", "known_error": "In our tests on 61 crystals, our DFT code and VASP agreed within 0.05 eV on a centre and 1 point on a share nine times in ten, but another choice of orbitals often changes a share by 10 to 60% of itself, and typically moves a centre by 0.1 eV, or by 0.3 for an early metal's d and 0.7 for a metal's p."}, "notes": ["Our DFT code projects the states on free atoms' orbitals, made orthogonal by Löwdin's method, and our own script averages over energy, so counts and shares are approximate.", "A shell's centre is the mean energy of the middle 80% of its filled states, over all its element's atoms, and its marks are the means around their 10% and 90% points. Its count includes its share of the bonds, so a formally empty shell has one too.", "Energies are from the valence-band top, and states are counted down to −12 eV. A shell may have gaps between its marks, so its centre is a mean and needn't be a level. Weight in a distant band can pull a mark far out, and the centre too.", "The shares of the highest filled and the lowest empty state are means over any states that are degenerate with them. Those within 0.3 eV can differ, since a flatter band nearby can outweigh that state.", "The rest of the states lies in shells that aren't named, such as most elements' outer s, or in no orbital, as between the atoms. Most metals' empty p shells aren't projected on, so their neighbours' counts and shares take in part of that weight.", "The d shell of Dy is wide enough to take in part of the neighbours' states, so its weight in the filled states can be too high.", "The remaining notes are on the crystal's structure and ground state.", "Dy is calculated as trivalent, with its 4f electrons held in the core, so their moment and levels are left out. Its PAW file is pslibrary's, regenerated with an added f projector that was set by agreement with VASP.", "The gap in r²SCAN+rVV10 is usually too narrow, but the 4f levels that are left out, above all Pr's and Tb's, can really lie inside a wide gap, and make the real one narrower still."], "caution": "Some of these results are doubtful; see the notes after them.", "structure": {"cell": {"a": 9.124, "b": 9.067, "c": 9.133, "alpha": 87.92, "beta": 86.56, "gamma": 86.32}, "sites": [["N", "2i", 0.1236, 0.3664, 0.2707], ["N", "2i", 0.1685, 0.6238, 0.1493], ["H", "2i", 0.023, 0.9403, 0.5872], ["H", "2i", 0.1033, 0.038, 0.8142], ["H", "2i", 0.1561, 0.9898, 0.0784], ["H", "2i", 0.25, 0.8029, 0.6745], ["H", "2i", 0.3019, 0.1937, 0.9459], ["H", "2i", 0.3289, 0.4874, 0.4639], ["H", "2i", 0.3969, 0.1234, 0.0628], ["H", "2i", 0.4081, 0.18, 0.6705], ["H", "2i", 0.3959, 0.6357, 0.4027], ["H", "2i", 0.3907, 0.8996, 0.4367], ["H", "2i", 0.5068, 0.8056, 0.5334], ["Dy", "2i", 0.3686, 0.4175, 0.1492], ["C", "2i", -0.0013, 0.5511, 0.7595], ["C", "2i", 0.0182, 0.8321, 0.6399], ["C", "2i", 0.0252, 0.1324, 0.8263], ["C", "2i", 0.0309, 0.6054, 0.2018], ["C", "2i", 0.0689, 0.271, 0.7785], ["C", "2i", 0.1162, 0.8837, 0.1143], ["C", "2i", 0.1153, 0.2304, 0.3297], ["C", "2i", 0.1363, 0.6137, 0.7494], ["C", "2i", 0.144, 0.7549, 0.6856], ["C", "2i", 0.2103, 0.7576, 0.1063], ["C", "2i", 0.2137, 0.2777, 0.6952], ["C", "2i", 0.2598, 0.1511, 0.3653], ["C", "2i", 0.2724, 0.5463, 0.8166], ["C", "2i", 0.3647, 0.7642, 0.0397], ["O", "2i", 0.2323, 0.3631, 0.5905], ["O", "2i", 0.2547, 0.4536, 0.9211], ["O", "2i", 0.2553, 0.03, 0.4336], ["O", "2i", 0.3062, 0.1861, 0.052], ["O", "2i", 0.3138, 0.1783, 0.7401], ["O", "2i", 0.3576, 0.5429, 0.375], ["O", "2i", 0.3754, 0.217, 0.3254], ["O", "2i", 0.3926, 0.5945, 0.7688], ["O", "2i", 0.4001, 0.8789, 0.9743], ["O", "2i", 0.4475, 0.6442, 0.0525], ["O", "2i", 0.4622, 0.8117, 0.4371]], "relaxed_in": "r²SCAN+rVV10", "starting_structure": "a measured one from the Crystallography Open Database"}, "values": {"filled_shells": {"N 2p": {"electrons_per_atom": 3.5, "centre_eV": -3.72, "lower_mark_eV": -9.2, "upper_mark_eV": -0.8}, "H 1s": {"electrons_per_atom": 0.5, "centre_eV": -6.12, "lower_mark_eV": -9.3, "upper_mark_eV": -3.3}, "Dy 5d": {"electrons_per_atom": 1.2, "centre_eV": -3.23, "lower_mark_eV": -7.0, "upper_mark_eV": -0.7}, "C 2p": {"electrons_per_atom": 2.5, "centre_eV": -5.04, "lower_mark_eV": -10.0, "upper_mark_eV": -0.9}, "O 2p": {"electrons_per_atom": 4.8, "centre_eV": -3.06, "lower_mark_eV": -7.1, "upper_mark_eV": -0.4}}, "shares_within_0.3_eV_of_the_valence_band_top_percent": {"O 2p": 65, "C 2p": 27, "N 2p": 4, "Dy 5d": 1, "the rest": 3}, "shares_within_0.3_eV_of_the_conduction_band_bottom_percent": {"C 2p": 78, "O 2p": 12, "N 2p": 6, "Dy 5d": 1, "the rest": 3}, "shares_of_the_highest_filled_state_percent": {"O 2p": 77, "C 2p": 13, "N 2p": 6, "Dy 5d": 1, "the rest": 4}, "shares_of_the_lowest_empty_state_percent": {"C 2p": 79, "O 2p": 14, "N 2p": 2, "Dy 5d": 1, "the rest": 3}}, "ground_state": {"method": "r²SCAN+rVV10", "program": "our DFT code", "energy_above_hull_meV_per_atom": 159, "magnetic_order_without_4f_moments": "none"}, "notes_on_the_results": {"notes": ["What a shell has below the lowest energy that is counted, as in the 2s bands of N, O and F, is left out, so its count can be short. That limit may run through a band here, so the marks and centres of C 2p may depend on it.", "The remaining notes are on the crystal's structure and ground state.", "Its volume ends 5% smaller than in the measured structure from which it began. The calculation leaves out thermal and zero-point expansion."]}, "run_times": {"this_property": ["Our DFT code, r²SCAN+rVV10 single point with density of states (78 atoms, 3×3×3 k-mesh, 6×6×6 k-mesh for the density of states): 3.7 min on 16 vCPUs (AMD EPYC)."]}}